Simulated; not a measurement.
{"property": "capture of carriers at a defect's level", "host": "monoclinic HfO₂", "formula": "HfO2", "space_group": "P2_1/c", "defect": "Nb on a site of Hf next to Sr on a site of Hf", "symbol": "Nb_Hf–Sr_Hf", "level": "(-2/-3)", "series": ["Capture at the levels of Nb_Hf–Sr_Hf in monoclinic HfO₂", "Capture at the (-2/-3) level of Nb_Hf in monoclinic HfO₂, alone and with a neighbouring defect", "Capture at the (-2/-3) level of Sr_Hf in monoclinic HfO₂, alone and with a neighbouring defect"], "method": "Every value is calculated by DFT, and not measured, in our plane-wave PAW DFT code. Each is under its method's name: the screened hybrid HSE06; DD-r²SCAN, which is r²SCAN with a share of 1/ε∞ = 0.22 of unscreened exact exchange; the middle-range hybrid HISS; or plain r²SCAN, whose gap is too narrow. The cell has 144 sites, on r²SCAN's lattice, with one mean-value k-point and smooth cutoffs centred on 510 eV (HSE06 and HISS) and 540 eV (DD-r²SCAN and r²SCAN). Each charge's start came from a search of many sites, shapes and spins in r²SCAN and HSE06, on an earlier build. HSE06 relaxed those starts. To find two states that a downhill path joins, one charge's structure is then given the other charge and relaxed. Each method relaxed both states at those spins, and followed each along the line through the minima, with closed shells kept unpolarised. Lower electronic states were searched for at both minima's structures, and not at the other points. The points take a looser SCF tolerance than the default, which moved a test's energy by under 0.2 meV. Where the carrier leaves its orbital on the defect, the difference of the two curves is extended as a straight line. Levels have Kumagai and Oba's correction (Phys. Rev. B 89, 195205), and count from that method's own band edges. The ions beyond the cell are added, as a second vibration that a point charge displaces, to the relaxation energies, Huang–Rhys factors, light, barriers and cross-sections. Cross-sections follow Alkauskas, Yan and Van de Walle (Phys. Rev. B 90, 075202), on each method's anharmonic curves. All take HSE06's electron–phonon coupling with the bands within 26 meV of the edge, uncorrected for the cell's charge, and a point charge's Sommerfeld factor at HSE06's harmonic mean mass. That analysis is by our own code. There is no spin–orbit coupling, dispersion term, vibrational entropy or narrowing of the gap by vibrations.", "lab_check": {"result": "This kind missed most of the marks that were set before it was compared with measurements. Only its levels passed. The figures are HSE06's, mostly for Si, Ge and GaN, and no gate oxide or silicon nitride was checked.", "levels": "Passed in HSE06 and DD-r²SCAN, and missed in the other two. 55 of 57 were found, and missed by 0.13 eV on average (10% of the gap), and by up to 0.67. DD-r²SCAN's missed by 0.13, HISS's by 0.18 and r²SCAN's by 0.28. Differences within a host missed by 0.14 eV, which is 90% of their mean size, though those over 0.2 eV had the right sign in 93% of pairs. The only three in oxides (Ga₂O₃ and ZnO) were all about 0.4 eV too shallow (34 to 71% of their depth). HSE06's gaps of GaN and AlN are 8% too narrow, and the other hybrids' 5 to 16% too wide. Oxides' gaps may be further off.", "relaxation_energies": "Missed. 20 were too large by 0.17 eV on average (53% of the measured mean), as an offset and not a factor, and the other hybrids' were larger still. In GaN about 0.07 eV of that comes from how the measured ones are defined. Changes within a host were good to 28%, and those over 0.1 eV had the right sign in 96% of pairs. Ten phonon energies were 37% too low, largely as they leave out the ions beyond the cell.", "light": "Missed. All 16 energies were too low, by 0.45 eV on average (17%; DD-r²SCAN's missed by 12% and HISS's by 11%) and by up to 1.3 in ZnO, though changes over 0.2 eV within a host all had the right sign. Ten widths in GaN were within 11% on average, but their order was unreliable.", "cross_sections": "Missed badly. 30 of 44 got a value. The 16 that release under three times their relaxation energy were off by a median factor of 10, and by up to 10⁵. The other 14 were off by a median factor of about 6,000, and by up to 10¹⁰ or more, nearly all too low, as were all 7 at attractive centres.", "barriers": "Missed. The cross-sections' own had a value for only 11, which missed by 0.02 eV on average, or as much as their size. Of the 16 classical barriers on the curves, 8 were under 0.1 eV, and the rest were 0.12 to 2.3 eV. So a high barrier or a small cross-section here doesn't show that the real capture is slow."}, "known_error": "A random sample, of 69 levels of 25 defects, was repeated in HSE06 in a cell about twice as large, at one k-point. In gaps over 2 eV the levels moved by 0.3% of the gap on average, the relaxation energies by 1.5% of their mean and the barriers by 5% of theirs. In narrower gaps those were 1.3%, 7% and 27%, the last mostly in a few cases. Cross-sections typically moved under twofold, but at worst by over 10⁵ (in Ge). By the later, fuller set of those repeats, about one in nine distances between the minima, and one in seven Huang–Rhys factors, moved by 10% or more. Searching 26 crossings in all coordinates changed their barriers by about 20% of their mean, and lowered 5 by over 0.1 eV. In a small cell, VASP's HSE06 repeated 172 sums of the two relaxation energies to 0.3% of their mean in the wider gaps, and to 0.5% in the narrower. In one more it ended in another electronic state, and was 55% higher. A barrier that rests on an extended curve is rough. Searching 61 defects again, with three times the random moves, found a lower state at 7 of their 183 stable charges (4%).", "definitions": "Q is the mass-weighted distance along the straight line from the higher charge's minimum (x = 0) to the lower's (x = 1). A charge's relaxation energy is its energy at the other's structure above its own minimum. Its phonon energy is from the cell's curvature along Q about that minimum, and its Huang–Rhys factor counts the phonons in its relaxation. A barrier on the curves is the least classical energy at which the two states meet, with the carrier at its band's edge. Tunnelling or a crossing off the line can make a real activation energy far lower, and a repulsive centre's field adds to it. Marcus's is (released − λ)²/4λ, for the mean relaxation energy λ, where the two are within twofold. A capture is inverted if it releases more than the final charge's relaxation energy. Light's energies are vertical ones, between the level and that band's edge. They're given where they lie in the gap and both charges keep the carrier on the defect, and don't show that it glows. A width is at half height, for a Gaussian. It takes one vibration along the line for all those in the cell, and so is narrower than they would give wherever soft and stiff ones both take part. A cross-section is for direct capture by many phonons alone, into one final structure, and is the coefficient over √(3kT/m), with the density-of-states mass. It leaves out capture through excited or hydrogen-like states, other vibrations, Auger capture and light, so a real one can be far larger. The carrier is taken to be in its band, though many oxides trap holes by themselves. A host's atom between the sites, with an empty site beside it, has sometimes just swung aside by about 1 Å, with its bonds whole. A small v is a vacancy.", "notes_with_values_in_HSE06_unless_they_name_another_method": ["In this host HSE06 traps a hole with no defect, about 0.11 eV from its band's edge. So a defect binds one only by as much as its level is deeper than that.", "Some of these results are doubtful; see the notes after them."], "band_gap_eV": {"HSE06": 5.72, "DD-r²SCAN": 6.58, "HISS": 6.58, "r²SCAN": 4.59}, "level_above_valence_band_eV": {"HSE06": 5.07, "DD-r²SCAN": 5.43, "HISS": 5.63, "r²SCAN": 4.28}, "distance_between_the_minima_u½Å": {"HSE06": 1.52, "DD-r²SCAN": 1.52, "HISS": 1.48, "r²SCAN": 1.5}, "longest_move_of_an_atom_Å": {"HSE06": 0.12, "DD-r²SCAN": 0.14, "HISS": 0.14, "r²SCAN": 0.11}, "part_of_each_relaxation_energy_from_ions_beyond_the_cell_eV": 0.28, "states": [{"charge": -2, "net_spin_μB": 1, "structure_in_HSE06": "One Nb lies on a 7-fold site of Hf, with 7 O at 1.93 to 2.31 Å. One Sr lies on a 7-fold site of Hf, with 7 O at 2.28 to 2.47 Å. Those two atoms are 3.31 Å apart.", "relaxation_energy_eV": {"HSE06": 0.91, "DD-r²SCAN": 0.96, "HISS": 1.0, "r²SCAN": 0.81}, "phonon_energy_meV": {"HSE06": 48, "DD-r²SCAN": 50, "HISS": 53, "r²SCAN": 45}, "Huang_Rhys_factor": {"HSE06": 16.0, "DD-r²SCAN": 17.0, "HISS": 17.0, "r²SCAN": 15.0}}, {"charge": -3, "net_spin_μB": 2, "structure_in_HSE06": "One Nb lies on a 7-fold site of Hf, with 7 O at 2.03 to 2.31 Å. One Sr lies on a 7-fold site of Hf, with 7 O at 2.26 to 2.48 Å. Those two atoms are 3.34 Å apart.", "relaxation_energy_eV": {"HSE06": 0.86, "DD-r²SCAN": 0.93, "HISS": 0.98, "r²SCAN": 0.74}, "phonon_energy_meV": {"HSE06": 46, "DD-r²SCAN": 48, "HISS": 51, "r²SCAN": 43}, "Huang_Rhys_factor": {"HSE06": 16.0, "DD-r²SCAN": 17.0, "HISS": 17.0, "r²SCAN": 14.0}}], "electron_capture": {"reaction": "Nb_Hf–Sr_Hf(-2) + e⁻ → Nb_Hf–Sr_Hf(-3)", "centre": "repulsive", "energy_released_eV": {"HSE06": 0.65, "DD-r²SCAN": 1.15, "HISS": 0.95, "r²SCAN": 0.31}, "barrier_on_the_curves_eV": {"HSE06": 0.01, "DD-r²SCAN": 0.01, "HISS": 0.0, "r²SCAN": 0.07}, "Marcus's_barrier_eV": {"HSE06": 0.02, "DD-r²SCAN": 0.01, "HISS": 0.0, "r²SCAN": 0.07}, "emitted_light_eV": {"DD-r²SCAN": 0.22}, "absorbed_light_that_frees_the_carrier_eV": {"HSE06": 1.55, "DD-r²SCAN": 2.1, "HISS": 1.95, "r²SCAN": 1.12}, "direct_multiphonon_cross_section_at_300_K_cm²": {"HSE06": 2.5e-19, "DD-r²SCAN": 3.2e-19, "HISS": 3.6e-19, "r²SCAN": 3.5e-20}, "its_range_among_the_hybrids_in_decades": 0.2, "in_HSE06": {"coupling_eV_per_u½Å": 0.02, "coupling_taken_at": "Nb_Hf–Sr_Hf(-3)", "Sommerfeld_factor_at_300_K": 0.00016, "coefficient_at_300_K_cm³_per_s": 2.3e-12, "cross_section_cm²": {"150 K": 1.9e-20, "450 K": 7.7e-19}, "its_activation_energy_near_300_K_eV": 0.08}}, "hole_capture": {"reaction": "Nb_Hf–Sr_Hf(-3) + h⁺ → Nb_Hf–Sr_Hf(-2)", "centre": "attractive", "energy_released_eV": {"HSE06": 5.07, "DD-r²SCAN": 5.43, "HISS": 5.63, "r²SCAN": 4.28}, "barrier_rests_on_an_extended_curve_in": "HSE06, DD-r²SCAN, HISS and r²SCAN", "barrier_on_the_curves_eV": {"HSE06": "over 2.5", "DD-r²SCAN": "over 2.5", "HISS": "over 2.5", "r²SCAN": "over 2.5"}, "Marcus's_barrier_eV": {"HSE06": "over 2.5", "DD-r²SCAN": "over 2.5", "HISS": "over 2.5", "r²SCAN": "over 2.5"}, "emitted_light_eV": {"HSE06": 4.17, "DD-r²SCAN": 4.48, "HISS": 4.63, "r²SCAN": 3.46}, "its_width_at_0_K_eV": {"HSE06": 0.54, "DD-r²SCAN": 0.56, "HISS": 0.58, "r²SCAN": 0.51}, "absorbed_light_that_frees_the_carrier_eV": {"DD-r²SCAN": 6.36}, "doubts_on_the_cross_section": "In HSE06 the capture releases over three times its relaxation energy, where one vibration gives far too little, and other routes usually take over. The coupling along the line is very weak, as it is where symmetry forbids it, so other vibrations, or a band just past the edge, may carry the capture. An attractive centre often captures much faster through its hydrogen-like states.", "direct_multiphonon_cross_section_at_300_K_cm²": {"HSE06": "under 1e-24", "DD-r²SCAN": "under 1e-24", "HISS": "under 1e-24", "r²SCAN": "under 1e-24"}, "in_HSE06": {"coupling_eV_per_u½Å": 0.0038, "coupling_taken_at": "Nb_Hf–Sr_Hf(-2)", "Sommerfeld_factor_at_300_K": 45.0}}, "agreement_between_methods": {"the_level_lies": {"in the gap's upper half": "HSE06, DD-r²SCAN, HISS and r²SCAN"}, "the_lower_barrier_on_the_curves_is": {"the electron's": "HSE06, DD-r²SCAN, HISS and r²SCAN"}, "the_electron's_capture_is": {"not inverted": "HSE06, HISS and r²SCAN", "inverted": "DD-r²SCAN"}, "the_hole's_capture_is": {"inverted": "HSE06, DD-r²SCAN, HISS and r²SCAN"}, "range_of_λ_among_the_hybrids_as_percent_of_its_mean": 11}, "atoms_in_HSE06": {"orbital_that_takes_the_carrier": "By Löwdin's projections at x = 0.5 and one k-point, which can make like atoms differ, it has 71% on Nb1 (mostly d), and 2% on the half of the atoms that is furthest from the defect.", "bonds_and_near_distances_that_change_most_Å_from_-2_to_-3": ["O3–Nb1 2.038 → 2.146", "O1–Nb1 1.935 → 2.027", "O2–Nb1 1.988 → 2.068", "Hf1–O1 1.986 → 1.916", "Hf3–O4 2.227 → 2.162", "Hf2–O3 2.064 → 2.003"], "columns": "atom | place at x = 0, in Å from the defect's middle | move to x = 1, in Å | moments at x = 0 and 1, in μB | Bader charges likewise", "nearest_atoms": ["Nb1 | -1.22 0.18 -1.10 | -0.07 -0.02 0.00 | 0.75 1.45 | 2.54 2.13", "Sr1 | 1.22 -0.18 1.10 | -0.01 0.00 -0.02 | 0.01 0.01 | 1.58 1.58", "O1 | -0.81 0.77 0.70 | 0.07 0.10 0.02 | 0.01 0.04 | -1.30 -1.33", "O2 | 0.43 -0.93 -1.07 | 0.01 -0.05 0.02 | 0.04 0.03 | -1.30 -1.32", "O3 | -0.04 1.68 -1.81 | 0.02 0.05 -0.02 | 0.03 0.05 | -1.33 -1.35", "O4 | -1.87 -1.32 -2.53 | -0.02 -0.06 -0.07 | 0.02 0.04 | -1.39 -1.40", "O5 | -2.33 1.18 -2.72 | -0.07 0.03 -0.03 | 0.01 0.04 | -1.39 -1.41", "O6 | -2.33 -1.42 0.09 | -0.02 -0.03 0.01 | 0.01 0.03 | -1.40 -1.40", "O7 | 0.06 -2.00 1.83 | -0.01 0.01 0.01 | 0.00 0.00 | -1.34 -1.34", "O8 | -2.98 1.32 -0.13 | -0.04 0.01 0.04 | 0.02 0.03 | -1.39 -1.40", "O9 | 2.04 1.35 2.65 | -0.01 0.00 0.00 | 0.00 0.00 | -1.40 -1.40", "O10 | 2.49 1.42 -0.19 | 0.01 0.01 0.00 | 0.00 0.00 | -1.39 -1.40", "O11 | 2.95 -1.48 -0.03 | 0.02 0.00 0.00 | 0.00 0.00 | -1.41 -1.41", "O12 | 2.48 -1.41 2.83 | 0.00 0.00 0.00 | 0.00 0.00 | -1.41 -1.41", "Hf1 | -1.71 2.35 1.51 | 0.01 0.00 0.00 | 0.01 0.03 | 2.75 2.72", "Hf2 | 1.70 2.77 -1.54 | -0.02 -0.01 -0.01 | 0.01 0.02 | 2.75 2.74", "Hf3 | -0.78 -2.86 -3.71 | 0.00 0.01 -0.01 | 0.00 0.01 | 2.76 2.76"]}, "curves_in_HSE06": {"columns": "x | Q in u½Å | the cell's energy in eV above its own minimum, of Nb_Hf–Sr_Hf(-2) | of Nb_Hf–Sr_Hf(-3). Brackets mark a point that the curve leaves out, as one charge's electrons are changing their state there or before it, and a dash one that wasn't obtained.", "points": ["-1.98 | -3.01 | 2.582 | –", "-1.46 | -2.21 | 1.401 | –", "-0.96 | -1.46 | 0.604 | (1.720)", "-0.47 | -0.71 | 0.143 | (1.188)", "0.00 | 0.00 | 0.000 | 0.577", "0.25 | 0.38 | 0.040 | 0.328", "0.50 | 0.76 | 0.158 | 0.147", "0.75 | 1.14 | 0.352 | 0.037", "1.00 | 1.52 | 0.621 | 0.000", "1.49 | 2.26 | 1.355 | 0.141", "2.01 | 3.05 | 2.428 | 0.598", "2.54 | 3.86 | (3.812) | 1.397", "3.11 | 4.72 | – | 2.595"]}, "host_crystal": {"primitive_cell_Å": ["5.1136 0.0000 -0.0068", "0.0000 5.1816 0.0000", "-0.8647 0.0000 5.2237"], "supercell_matrix": [[-1, 2, -1], [1, 2, 1], [2, -1, -1]], "nearest_image_Å": 12.4, "means_over_directions_in_r²SCAN": {"optical_permittivity": 4.55, "static_permittivity": 17.6, "mean_longitudinal_optical_phonon_meV": 83}, "masses_of_one_band_and_valley_in_HSE06": {"electron": {"density_of_states": 1.6, "harmonic_mean": 1.3}, "hole": {"density_of_states": 3.1, "harmonic_mean": 2.7}}}, "notes_on_the_results": {"notes_with_values_in_HSE06_unless_they_name_another_method": ["In the search for starts this pair at -3 lay above its separated parts at every Fermi level, so there it isn't bound, and would last only while they can't move."]}, "run_times": ["HSE06 relaxation and search for lower electronic states in our DFT code, 3 runs (144 atoms): 43 to 54 s each on one H100.", "HSE06 in our DFT code: both charges' relaxations, the points of both curves, and the searches for lower electronic states (144 atoms): 370 s on one H100.", "HSE06 relaxation of the perfect supercell, and band edges in the primitive cell, in our DFT code (144 atoms): 19 s on one H200.", "HSE06 electron–phonon couplings with the band edges in our DFT code (144 atoms): 228 s on one H100.", "DD-r²SCAN in our DFT code: both charges' relaxations, the points of both curves, and the searches for lower electronic states (144 atoms): 452 s on one H100.", "DD-r²SCAN relaxation of the perfect supercell, and band edges in the primitive cell, in our DFT code (144 atoms): 17 s on one H200.", "HISS in our DFT code: both charges' relaxations, the points of both curves, and the searches for lower electronic states (144 atoms): 435 s on one H100.", "HISS relaxation of the perfect supercell, and band edges in the primitive cell, in our DFT code (144 atoms): 49 s on one H200.", "r²SCAN in our DFT code: both charges' relaxations, the points of both curves, and the searches for lower electronic states (144 atoms): 1,743 s on 32 vCPUs (AMD EPYC 9755).", "r²SCAN relaxation of the perfect supercell, and band edges in the primitive cell, in our DFT code (144 atoms): 20 s on 32 vCPUs (AMD EPYC)."]}